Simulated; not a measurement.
{"formula": "Ba3NF3", "space_group": "P2_1/m", "property": "point defect", "of": {"defect": "N vacancy"}, "method": {"name": "DD-RSH-CAM supercell at one k-point, with the atoms held where r²SCAN left them after a search in PBEsol, and corrected for its size", "program": "VASP 6.6.1, with our DFT code for the band gap and the permittivities, and pydefect 0.10.1 for the correction", "known_error": "Seven anion vacancies' levels were 0.2 eV from measured ones on average."}, "notes": ["Charges from +3 to +1 were calculated, in a supercell of 56 atoms whose images lie 11.1 Å apart. There, at one mean-value k-point, away from Γ, VASP relaxed six defect structures with PBEsol, and then, with r²SCAN, the best at each charge that the defect held. A relaxation stops, often at its first step in the second functional, once it is predicted to gain under 4 meV more in the first or 8 meV in the second, and that gain is counted. One that runs out of steps may have up to 50 meV left. The size correction (after Kumagai and Oba) uses a static permittivity of 14 to 37 by axis.", "The remaining notes are on the crystal's structure and ground state.", "The gap in r²SCAN is typically 20 to 30% too narrow, by our tests."], "caution": "Some of these results are doubtful; see the notes after them.", "structure": {"cell": {"a": 7.602, "b": 4.052, "c": 10.602, "beta": 102.14}, "sites": [["Ba", "2e", 0.0831, 0.25, 0.3677], ["Ba", "2e", 0.2247, 0.25, 0.9244], ["Ba", "2e", 0.5933, 0.25, 0.3453], ["N", "2e", 0.1675, 0.25, 0.657], ["F", "2e", 0.0103, 0.25, 0.108], ["F", "2e", 0.5544, 0.25, 0.0977], ["F", "2e", 0.6478, 0.25, 0.6053]], "relaxed_in": "r²SCAN", "starting_structure": "a calculated one from the Alexandria database"}, "values": {"host_band_gap_eV": 3.47, "stable_charges": [3, 2, 1, 0], "further_charges_may_be_stable": true, "transition_levels": [{"charges": "+3/+2", "above_valence_band_eV": 0.77, "below_conduction_band_eV": 2.7}, {"charges": "+2/+1", "above_valence_band_eV": 2.17, "below_conduction_band_eV": 1.3}, {"charges": "+1/0", "above_valence_band_eV": null, "below_conduction_band_eV": null}]}, "ground_state": {"method": "r²SCAN", "program": "our DFT code", "energy_above_hull_meV_per_atom": 41, "magnetic_order": "none"}, "notes_on_the_results": {"notes": ["VASP then ran DD-RSH-CAM on three of the defect's structures and on the perfect cell, with the atoms held. Those are the states that were stable in r²SCAN or might become so, and the hybrid hasn't tested any other charge. The valence-band top is the perfect cell's highest level, moved by r²SCAN's step from its k-point to the true top, and the gap of 3.5 eV is DD-RSH-CAM's by our DFT code. DD-RSH-CAM's share of exact exchange falls from 100% at short range to 28% at long range, which is the inverse of the crystal's electronic permittivity, and is half way between at 0.4 Å.", "As the Fermi level rises through the gap, the defect's charge goes from +3 to +2, then +1, then 0. (+3/+2) lies 0.77 eV above the valence-band top and 2.70 eV below the conduction-band bottom. (+2/+1) lies 2.17 eV above the valence-band top and 1.30 eV below the conduction-band bottom. (+1/0) isn't settled: at a charge of 0, its electron might trap itself in so polar a crystal, and no distortion that would trap it was calculated. It isn't known whether the defect can turn negative.", "Counting from the valence-band top, the study from r²SCAN's energies, in HSE06's gap of 2.3 eV, has (+3/+2) at 0.04 eV; (+2/+1) at 1.49 eV; (+1/0) not settled. That puts (+3/+2) 2.23 eV and (+2/+1) 0.78 eV below HSE06's conduction-band bottom.", "At a charge of +3, its 6 nearest Ba (at first 2.73 to 3.00 Å away) move by 0.2 to 0.5 Å outwards. At a charge of +2, with one unpaired electron and 87% of the atoms' spin on six Ba, its 6 nearest Ba (at first 2.73 to 3.00 Å away) move about 0.2 Å outwards. At a charge of +1, its 6 nearest Ba (at first 2.73 to 3.00 Å away) move about 0.15 Å outwards.", "The study in r²SCAN has these doubts, which the hybrid hasn't tested. With the Fermi level at the valence-band top, F on N's site and a distant vacancy of F together cost 1.4 eV less, so there this vacancy may turn into such a pair.", "In the study in r²SCAN, the last hole at a charge of +3 is bound hardly more deeply, if at all, than one that traps itself in the perfect crystal, which gains 0.48 eV with its self-interaction avoided. So it may belong or pass to the host, and that charge may not be stable. In our tests on seven alkali halides, DD-RSH-CAM's gap was within 0.45 eV of the measured one in five, and 0.8 and 1.3 eV too wide in the two fluorides. So this gap may be too wide, and levels may lie nearer one edge or both than is given."]}, "run_times": {"this_property": ["Our DFT code, r²SCAN DFPT permittivity and Born charges with their ground state (14 atoms, 48 k-points, further k-points of its own for the field's response): 20 s on 16 vCPUs (AMD EPYC).", "Our DFT code, RPA@r²SCAN dielectric matrix at one q-point with its ground state (14 atoms, 2 k-points, 1,332 empty bands, 150 eV screening cutoff): 43 s on 16 vCPUs (Intel Xeon).", "Our DFT code, DD-RSH-CAM single point (14 atoms, 30 k-points): 2.6 min on 16 vCPUs (Intel Xeon).", "Our DFT code, DD-RSH-CAM's screened stand-in single point with band energies (14 atoms, 30 k-points, bands at 5 k-points): 4.3 min on 16 vCPUs (Intel Xeon).", "Our DFT code, r²SCAN single point (14 atoms, 30 k-points): 10 s on 4 vCPUs (Intel Xeon).", "Our DFT code, HSE06 single point with band energies (14 atoms, 30 k-points, bands at 5 k-points): 84 s on 16 vCPUs (AMD EPYC).", "Our DFT code, r²SCAN single point with band energies (14 atoms, 70 k-points, bands at 4 k-points): 17 s on 4 vCPUs (Intel Xeon).", "Our DFT code, r²SCAN DFPT Γ-point phonons, permittivity and Born charges with their ground state (14 atoms, 48 k-points, further k-points of its own for the field's response): 52 s on 16 vCPUs (AMD EPYC).", "pydefect, finite-size charge corrections, 12 runs: 2 to 3 s each on 4 vCPUs, summing to 30 s.", "Its runs, timed or not, include those on the perfect crystal, and the semilocal search for the defect's structures."]}}